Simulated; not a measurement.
{"formula": "Sr2Ge3O8", "space_group": "P2_1/c", "property": "Bader charges", "method": {"name": "r²SCAN, with Bader's analysis of the density", "program": "our DFT code", "known_error": "In our tests on over 100 crystals, our DFT code's and VASP's mean charges of an element differed by 0.01 e in the median, and by about 0.3 e at most, in perchlorates, where our DFT code's match a calculation with all the electrons."}, "notes": ["Sites are numbered by element in the order of the structure's list, and are given only where an element's atoms differ by 0.05 e or more.", "A Bader charge is not an oxidation state: in a salt it's usually smaller, and in an alloy it also counts how the atoms share the space.", "Our own script averages the atoms' charges, and gives any maximum of the density on a bond between two like atoms of a non-metal or metalloid to those atoms.", "The remaining notes are on the crystal's structure and ground state.", "The gap in r²SCAN is typically 20 to 30% too narrow, by our tests."], "structure": {"cell": {"a": 12.298, "b": 4.594, "c": 14.061, "beta": 93.91}, "sites": [["Sr", "4e", 0.0892, 0.2174, 0.1002], ["Sr", "4e", 0.3567, 0.7255, 0.0277], ["Ge", "4e", 0.1358, 0.175, 0.3846], ["Ge", "4e", 0.2173, 0.6766, 0.2664], ["Ge", "4e", 0.4764, 0.6693, 0.319], ["O", "4e", 0.0077, 0.2494, 0.4206], ["O", "4e", 0.1179, 0.6917, 0.8412], ["O", "4e", 0.1765, 0.1932, 0.7715], ["O", "4e", 0.2234, 0.7287, 0.6503], ["O", "4e", 0.2323, 0.2168, 0.4781], ["O", "4e", 0.3381, 0.7263, 0.3408], ["O", "4e", 0.455, 0.249, 0.075], ["O", "4e", 0.4966, 0.2078, 0.7965]], "relaxed_in": "r²SCAN", "starting_structure": "a calculated one from the Open Quantum Materials Database"}, "values": {"mean_charges_e": {"Sr": 1.69, "Ge": 2.44, "O": -1.33}, "charges_of_unlike_sites_e": {"Ge1": 2.4, "Ge2": 2.45, "Ge3": 2.45, "O1": -1.36, "O2": -1.33, "O3": -1.33, "O4": -1.33, "O5": -1.35, "O6": -1.33, "O7": -1.33, "O8": -1.31}, "mean_basin_volumes_Å3": {"Sr": 17.9, "Ge": 8.1, "O": 17.3}}, "ground_state": {"method": "r²SCAN", "program": "our DFT code", "energy_above_hull_meV_per_atom": 33, "magnetic_order": "none"}, "run_times": {"this_property": ["Our DFT code, r²SCAN single point with Bader charges (52 atoms, 48 k-points): 37 s on 16 vCPUs (AMD EPYC)."]}}